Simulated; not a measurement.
{"capacitor": "A film of polar (Pca2₁) Hf₀.₅Zr₀.₅O₂ (111), 6 cation planes thick, at the polar bulk's lattice, between Ru(0001) electrodes, with W in place of all the outermost cations and 1 O added for each outermost cation at the top face", "model": "It's a periodic stack at 0 K, which starts as one domain with abrupt, coherent interfaces, though the search may move their outermost anions. One slab of the electrode joins the film's top to the next image's bottom, which shorts the capacitor. The cell's area is 45.3 Å², each plane has 4 of the film's cations, and the electrodes are strained onto it. The alloy is one ordered arrangement, with the same composition in every layer, so its gap can differ from a random alloy's. Unless a change is named, the film starts stoichiometric, with each face ending in a whole plane of O, one for each outermost cation. Its polar axis is at about 55° to its normal. Polarisation is counted from the cubic fluorite's, with every O kept between its two planes of cations.", "method": "Plane-wave PAW DFT in VASP 6.6.1 at 520 eV, with 4 irreducible k-points, Gaussian smearing of 0.15 eV and no spin. For each face the learned potential PET-MAD proposed structures, from a basin-hopping search of the registry and the outermost atoms' places, at one orientation of the electrode. Where it found several low ones, they were ranked by three DFT steps each, in a film of 4 cation planes whose middle was held as in the bulk. The whole stack's atoms and its third cell vector were then relaxed in r²SCAN+rVV10, with PET-MAD proposing the steps. Every other method is a single point on that structure. A barrier is the distance from the Fermi level to the film's band edge, extrapolated to its outermost cations along the straight line of the electrostatic potential at its middle's atoms, whose slope is the field. In a polar (001) fluorite that line is fitted with a tail from each face, which falls to 31% a plane, so its field is the one that the middle would have without the faces' distortions. r²SCAN+rVV10's edges are those of a crystal that repeats the film's middle, on a Γ-centred mesh and without spin–orbit coupling. Each other method's edges are those, moved by its difference from r²SCAN+rVV10 in the bulk. r²SCAN+rVV10, PBEsol, LDA and RPBE, whose gaps are too small, are each self-consistent in the whole stack, as is TASK, whose gap is wider. The values with HSE06's edges keep r²SCAN+rVV10's potential and Fermi level in the stack. The polarisation is the Berry phase of the crystal that repeats the middle, and the displacement field adds the electrons' response to the film's field, by PBEsol's optical permittivity. A layer's offset is null where it lacks a fifth or more of the bulk's anions. A contact is a pair within 1.2 times the sum of its covalent radii, and isn't a bond where anions lie between two metals.", "known_errors": "These ideal interfaces miss our marks against measured ones, which are rough, oxidised and full of defects. Our 52 barriers with HSE06's edges are a mean of 0.6 eV (28%) off, counting three that we couldn't calculate as wholly wrong, and their changes between electrodes 0.47 eV (94%), with 71% of signs right. In GaN the Fermi level always came out too near the valence band, by up to 1.2 eV. In our own tests, HSE06 in the whole stack differed from its edges alone by a mean of 0.15 eV, and by up to 0.7 (25%). An electrode twice as thick moved two stacks' barriers by up to 0.07 eV (3%), and Quantum ESPRESSO matched VASP's PBEsol barriers to a mean of 0.01 eV (under 1%). The barriers' changes on switching also miss our mark. Eight are a mean of 0.7 eV (130%) from measured ones, which is worse than guessing no change. SrRuO₃'s screening length on BaTiO₃ is 2.1 and 3.4 times two measured ones. An electrode twice as thick moved two stacks' changes by 0.05 eV (14 and 10%). The four built-in voltages that we checked against measurements were a mean of 1.3 V (about 190%) off, and two had the wrong sign. These energies have no measured values to be checked against. Faces of nearly the same energy can have very different barriers, and the search can miss a lower one. Between HfO₂, Hf₀.₅Zr₀.₅O₂ and ZrO₂ on one electrode, beyond the usual shift between those films, 30% of the barriers differed by over 0.25 eV (14% of their mean), and the worst by 2.5 eV, which can reverse the change on switching. So such a difference may come from the face that was found, and not from the film or electrode.", "numerical_checks": {"polarised_upwards": "The relaxation took 6 DFT points, and left a largest force of 0.043 eV/Å. A single point with spin ended with no moment over 0.05 µB. A finer k-mesh moves PBEsol's barriers by up to 0.013 eV (0.3% of its gap), and the voltage across the film from -0.316 to -0.305 V (by 3%).", "polarised_downwards": "The relaxation took 7 DFT points, and left a largest force of 0.041 eV/Å. A single point with spin ended with moments of up to 0.61 µB, on W, and an energy 0.092 eV a cell lower. A finer k-mesh moves PBEsol's barriers by up to 0.003 eV (0.1% of its gap), and the voltage across the film from -0.205 to -0.204 V (by 1%). Spin moves r²SCAN+rVV10's barriers by up to 0.052 eV (1.1% of its gap), and the voltage across the film from -0.235 to -0.276 V (by 18%)."}, "the_film's_bulk": {"lattice": "stress-free", "atoms_in_its_cell": 12, "that_cell's_r²SCAN+rVV10_edges_A": [5.245, 5.035, 5.057], "angles_deg": [90.0, 90.0, 90.0], "gaps_eV": {"r²SCAN+rVV10": 4.59, "PBEsol": 4.03, "LDA": 3.97, "RPBE": 4.14, "TASK": 5.33, "HSE06": 5.75}, "the_polar_phase's_r²SCAN+rVV10_polarisation_across_the_film_uC_per_cm2": 31.9, "its_PBEsol_optical_permittivity": 5.31}, "the_electrodes": {"crystal": "hcp Ru", "face": "Ru(0001)", "r²SCAN+rVV10_bulk_a_b_c_A": [2.699, 2.699, 4.255], "principal_strains_to_fit_the_film_percent": [2.6, -0.1], "atomic_planes": 6, "atoms_in_its_first_plane": {"Ru": 7}}, "on_switching": {"about": "Each polarity has its own lowest interfaces, so these include any change in their bonding or registry, which a real electrode may not follow. The effective screening length is ε₀ times the barrier's change over the displacement field's, and is negative where that bonding outweighs the imperfect screening.", "the_bottom_electrode": {"electron_barrier_with_the_polarisation_pointing_away_less_towards_it_eV": {"r²SCAN+rVV10": -0.22, "PBEsol": -0.2, "LDA": -0.19, "RPBE": -0.19, "TASK": -0.23, "the_methods_agree_in_sign": "yes", "PBEsol_on_a_finer_k-mesh": -0.19, "r²SCAN+rVV10_with_spin": -0.21}, "r²SCAN+rVV10_effective_screening_length_A": -0.032}, "the_top_electrode": {"electron_barrier_with_the_polarisation_pointing_away_less_towards_it_eV": {"r²SCAN+rVV10": 0.39, "PBEsol": 0.31, "LDA": 0.3, "RPBE": 0.32, "TASK": 0.47, "the_methods_agree_in_sign": "yes", "PBEsol_on_a_finer_k-mesh": 0.29, "r²SCAN+rVV10_with_spin": 0.34}, "r²SCAN+rVV10_effective_screening_length_A": 0.057}, "built-in_voltage_as_the_top's_electron_barrier_less_the_bottom's_interpolated_to_no_displacement_field_V": {"r²SCAN+rVV10": -0.34, "PBEsol": -0.27, "LDA": -0.25, "RPBE": -0.29, "TASK": -0.31, "the_methods_agree_in_sign": "yes"}, "mean_of_the_two_electron_barriers_upwards_less_downwards_eV": {"r²SCAN+rVV10": -0.3, "PBEsol": -0.25, "LDA": -0.25, "RPBE": -0.26, "TASK": -0.35, "the_methods_agree_in_sign": "yes"}, "energy_polarised_upwards_less_downwards_J_per_m2": {"r²SCAN+rVV10": -0.39, "PBEsol": -0.34, "LDA": -0.33, "RPBE": -0.39, "the_methods_agree_in_sign": "yes", "PBEsol_on_a_finer_k-mesh": -0.34, "r²SCAN+rVV10_with_spin": -0.35}, "r²SCAN+rVV10_voltage_on_the_top_electrode_that_would_make_both_equally_stable_to_first_order_V": 0.64}, "what_the_change_does": {"about": "These are against the same capacitor with no change. The changed face was searched afresh, so they include any change in its reconstruction or registry, which can outweigh a small change's own effect.", "without_the_change": "It stays polar, with 109% of the bulk's polarisation across its middle.", "polarised_upwards": {"outcome": "It stays polar, with 82% of the bulk's polarisation across its middle, though at a face it became distorted.", "shift_of_the_top's_electron_barrier_eV": {"r²SCAN+rVV10": -0.65, "PBEsol": -0.54, "LDA": -0.52, "RPBE": -0.56, "TASK": -0.67, "the_methods_agree_in_sign": "yes"}}, "polarised_downwards": {"outcome": "It stays polar, with 109% of the bulk's polarisation across its middle, though at a face it became distorted.", "shift_of_the_top's_electron_barrier_eV": {"r²SCAN+rVV10": -0.05, "PBEsol": -0.05, "LDA": -0.03, "RPBE": -0.05, "TASK": 0.02, "the_methods_agree_in_sign": "too close to tell"}}}, "polarised_upwards": {"outcome": "It stays polar, with 82% of the bulk's polarisation across its middle, though at a face it became distorted.", "between_the_outermost_cation_planes_A": 14.78, "barriers_at_the_bottom_and_top_eV": {"HSE06's edges on r²SCAN+rVV10's line-up": {"for_electrons": [2.2, 1.79], "for_holes": [3.62, 4.02]}, "r²SCAN+rVV10": {"for_electrons": [1.78, 1.37], "for_holes": [2.88, 3.29]}, "PBEsol": {"for_electrons": [1.52, 1.2], "for_holes": [2.57, 2.89]}, "LDA": {"for_electrons": [1.47, 1.17], "for_holes": [2.57, 2.87]}, "RPBE": {"for_electrons": [1.59, 1.25], "for_holes": [2.62, 2.96]}, "TASK": {"for_electrons": [2.14, 1.73], "for_holes": [3.25, 3.66]}, "PBEsol_on_a_finer_k-mesh": {"for_electrons": [1.52, 1.21], "for_holes": [2.57, 2.88]}}, "upward_field_in_the_film_MV_per_cm": {"r²SCAN+rVV10": -2.7, "PBEsol": -2.1, "LDA": -2.0, "RPBE": -2.3, "TASK": -2.8}, "r²SCAN+rVV10_in_the_middle": {"upward_polarisation_of_its_structure_at_no_field_uC_per_cm2": 26.1, "upward_displacement_field_uC_per_cm2": 24.8, "strain_across_the_film_percent": 0.2}, "r²SCAN+rVV10_cation_planes_from_the_bottom": {"height_A": [0.0, 2.97, 5.93, 8.88, 11.83, 14.78], "cations'_offset_above_their_layer's_anions_A": [0.13, 0.16, 0.15, 0.15, 0.13, 0.26], "that_offset_in_the_bulk_A": [0.17, 0.17, 0.17, 0.17, 0.17, 0.17], "states_at_the_Fermi_level_per_eV_and_cation": [0.078, 0.0046, 0.00028, 0.00099, 0.018, 0.56], "nearest_phase_of_each_layer": ["polar upwards", "polar upwards", "polar upwards", "polar upwards", "polar upwards", "distorted"], "cations'_mean_Bader_charge_e": [2.56, 2.67, 2.67, 2.67, 2.67, 2.5]}, "r²SCAN+rVV10_interfaces": {"bottom": {"outermost_cations_to_the_electrode's_first_plane_A": 2.87, "that_plane's_buckling_A": 0.14, "outermost_non-metals'_heights_beyond_those_cations_A": {"O": [0.7, 0.75, 0.8, 0.95]}, "contacts_from_the_film_to_the_electrode": [{"pair": "O–Ru", "per_nm2": 11.0, "shortest_and_mean_A": [1.99, 2.19]}, {"pair": "Zr–Ru", "per_nm2": 17.7, "shortest_and_mean_A": [2.92, 3.42]}, {"pair": "Hf–Ru", "per_nm2": 15.5, "shortest_and_mean_A": [2.99, 3.42]}], "Bader_charge_of_the_electrode's_nearer_half_e_per_nm2": 1.15, "outermost_non-metals'_mean_Bader_charges_e": {"O": -1.25}, "search": "Of 192 structures relaxed on PET-MAD, no other was distinct and low enough to try in DFT."}, "top": {"outermost_cations_to_the_electrode's_first_plane_A": 3.54, "that_plane's_buckling_A": 0.12, "outermost_non-metals'_heights_beyond_those_cations_A": {"O": [-0.6, 0.43, 0.75, 1.06, 1.41, 1.55, 1.58, 1.72]}, "contacts_from_the_film_to_the_electrode": [{"pair": "O–Ru", "per_nm2": 11.0, "shortest_and_mean_A": [1.91, 2.09]}, {"pair": "W–Ru", "per_nm2": 6.6, "shortest_and_mean_A": [3.62, 3.66]}], "the_film_is_reconstructed_here": "Its atoms under the outermost cations lie up to 0.5 Å from the bulk's sites.", "Bader_charge_of_the_electrode's_nearer_half_e_per_nm2": 3.39, "outermost_non-metals'_mean_Bader_charges_e": {"O": -0.94}, "search": "PET-MAD relaxed 192 structures, and DFT tried 4. In J/m² over the chosen one they had 0.00, 0.09, 0.09, 0.19 in r²SCAN+rVV10, roughly, and 0.00, 0.08, 0.11, 0.19 on PET-MAD."}}, "r²SCAN+rVV10_structure": {"formula": "O52Hf10Zr10W4Ru42", "cell_A": [[-3.486, 6.227, 0.0], [-7.27, 0.0, 0.0], [1.552, -1.019, 31.601]], "only_these_atoms_are_printed": "those from 0.7 Å inside the outermost cations' planes to 3.7 Å outside", "atoms_x_y_z_A": "Ru -5.79 2.93 -2.93; Ru -7.84 4.68 -2.92; Ru -3.77 1.13 -2.90; Ru -6.31 0.36 -2.88; Ru -1.17 1.99 -2.86; Ru -3.26 3.81 -2.81; Ru -5.31 5.57 -2.79; O -7.81 4.44 -0.95; O -1.09 1.61 -0.80; O -5.67 1.07 -0.75; O -3.29 4.18 -0.70; O -5.47 5.33 -0.39; Hf -3.54 6.18 -0.09; Zr -5.20 3.18 -0.08; Zr -7.34 6.22 -0.04; Hf -8.95 3.23 0.21; O -3.53 2.01 0.56; O -8.75 3.77 14.18; W -6.87 4.34 14.53; W -3.30 4.59 14.81; W -8.06 1.95 14.85; W -4.37 1.60 14.95; O -0.11 0.14 15.21; O -2.62 1.47 15.53; O -4.50 3.39 15.85; O -6.81 4.88 16.20; O -9.62 4.49 16.33; O -5.13 0.90 16.37; O -7.63 2.36 16.50; Ru -6.76 5.20 18.28; Ru -4.73 3.43 18.28; Ru -9.45 4.32 18.32; Ru -5.33 0.76 18.34; Ru -2.71 1.64 18.34; Ru -4.19 6.09 18.36; Ru -7.39 2.51 18.39"}}, "polarised_downwards": {"outcome": "It stays polar, with 109% of the bulk's polarisation across its middle, though at a face it became distorted.", "between_the_outermost_cation_planes_A": 14.84, "barriers_at_the_bottom_and_top_eV": {"HSE06's edges on r²SCAN+rVV10's line-up": {"for_electrons": [2.42, 2.18], "for_holes": [3.27, 3.5]}, "r²SCAN+rVV10": {"for_electrons": [2.0, 1.76], "for_holes": [2.53, 2.76]}, "PBEsol": {"for_electrons": [1.71, 1.51], "for_holes": [2.25, 2.45]}, "LDA": {"for_electrons": [1.66, 1.47], "for_holes": [2.25, 2.44]}, "RPBE": {"for_electrons": [1.78, 1.57], "for_holes": [2.29, 2.5]}, "TASK": {"for_electrons": [2.37, 2.2], "for_holes": [2.89, 3.05]}, "PBEsol_on_a_finer_k-mesh": {"for_electrons": [1.71, 1.51], "for_holes": [2.25, 2.45]}, "r²SCAN+rVV10_with_spin": {"for_electrons": [1.99, 1.71], "for_holes": [2.54, 2.82]}}, "upward_field_in_the_film_MV_per_cm": {"r²SCAN+rVV10": -1.6, "PBEsol": -1.4, "LDA": -1.3, "RPBE": -1.4, "TASK": -1.1}, "r²SCAN+rVV10_in_the_middle": {"upward_polarisation_of_its_structure_at_no_field_uC_per_cm2": -34.7, "upward_displacement_field_uC_per_cm2": -35.4, "strain_across_the_film_percent": 0.1}, "r²SCAN+rVV10_cation_planes_from_the_bottom": {"height_A": [0.0, 2.93, 5.88, 8.83, 11.79, 14.84], "cations'_offset_above_their_layer's_anions_A": [-0.23, -0.18, -0.18, -0.18, -0.19, 0.16], "that_offset_in_the_bulk_A": [-0.17, -0.17, -0.17, -0.17, -0.17, -0.17], "states_at_the_Fermi_level_per_eV_and_cation": [0.11, 0.0058, 0.00033, 0.00054, 0.012, 0.99], "nearest_phase_of_each_layer": ["polar downwards, but distorted", "polar downwards", "polar downwards", "polar downwards", "polar downwards", "distorted"], "cations'_mean_Bader_charge_e": [2.52, 2.67, 2.67, 2.67, 2.67, 2.64]}, "r²SCAN+rVV10_interfaces": {"bottom": {"outermost_cations_to_the_electrode's_first_plane_A": 2.8, "that_plane's_buckling_A": 0.16, "outermost_non-metals'_heights_beyond_those_cations_A": {"O": [-0.31, 0.65, 0.74, 0.79]}, "contacts_from_the_film_to_the_electrode": [{"pair": "O–Ru", "per_nm2": 6.6, "shortest_and_mean_A": [2.04, 2.09]}, {"pair": "Zr–Ru", "per_nm2": 17.7, "shortest_and_mean_A": [2.95, 3.4]}, {"pair": "Hf–Ru", "per_nm2": 13.3, "shortest_and_mean_A": [3.0, 3.3]}], "Bader_charge_of_the_electrode's_nearer_half_e_per_nm2": -0.76, "outermost_non-metals'_mean_Bader_charges_e": {"O": -1.27}, "search": "PET-MAD relaxed 192 structures, and DFT tried 4. In J/m² over the chosen one they had 0.00, 0.05, 0.06, 0.30 in r²SCAN+rVV10, roughly, and 0.00, 0.02, 0.09, 0.31 on PET-MAD."}, "top": {"outermost_cations_to_the_electrode's_first_plane_A": 3.57, "that_plane's_buckling_A": 0.13, "outermost_non-metals'_heights_beyond_those_cations_A": {"O": [-0.28, 0.25, 0.33, 1.19, 1.46, 1.63, 1.63, 1.93]}, "contacts_from_the_film_to_the_electrode": [{"pair": "O–Ru", "per_nm2": 13.3, "shortest_and_mean_A": [1.97, 2.12]}, {"pair": "W–Ru", "per_nm2": 4.4, "shortest_and_mean_A": [3.65, 3.67]}], "the_film_is_reconstructed_here": "Its atoms under the outermost cations lie up to 0.7 Å from the bulk's sites.", "Bader_charge_of_the_electrode's_nearer_half_e_per_nm2": 3.81, "outermost_non-metals'_mean_Bader_charges_e": {"O": -0.95}, "search": "PET-MAD relaxed 192 structures, and DFT tried 4. In J/m² over the chosen one they had 0.00, 0.15, 0.09, 0.41 in r²SCAN+rVV10, roughly, and 0.00, 0.12, 0.15, 0.47 on PET-MAD."}}, "r²SCAN+rVV10_structure": {"formula": "O52W4Hf10Zr10Ru42", "cell_A": [[-3.486, 6.227, 0.0], [-7.27, 0.0, 0.0], [-0.614, 3.512, 31.618]], "only_these_atoms_are_printed": "those from 0.7 Å inside the outermost cations' planes to 3.7 Å outside", "atoms_x_y_z_A": "Ru -8.16 2.14 -2.87; Ru -6.07 0.37 -2.84; Ru -5.48 2.97 -2.82; Ru -2.87 3.88 -2.82; Ru -3.43 1.27 -2.79; Ru -7.61 4.81 -2.77; Ru -4.81 5.79 -2.71; O -5.70 2.79 -0.79; O -7.78 4.49 -0.74; O -4.22 6.05 -0.65; Hf -5.85 4.80 -0.08; Zr -9.68 4.87 -0.06; Zr -7.51 1.90 0.00; Hf -4.01 1.91 0.14; O -2.12 2.65 0.31; O -5.72 0.68 0.56; O -6.84 4.20 14.19; O -7.31 1.76 14.55; W -5.53 2.82 14.59; O -5.10 0.89 14.70; W -6.81 6.13 14.87; W -1.74 2.71 14.93; W -10.41 6.10 14.95; O -4.90 5.62 15.09; O -9.54 4.47 15.16; O -2.87 1.62 16.02; O -5.28 3.21 16.30; O -8.11 2.96 16.47; O -7.22 5.52 16.47; O -6.72 0.20 16.77; Ru -5.14 3.57 18.33; Ru -3.08 1.82 18.34; Ru -7.78 2.73 18.41; Ru -1.01 0.07 18.42; Ru -9.80 4.51 18.43; Ru -7.16 5.40 18.43; Ru -5.76 0.91 18.46"}}, "run_times": ["r²SCAN+rVV10 relaxation of the film's bulk crystal in VASP (12 atoms): 830 s on 32 vCPUs (AMD EPYC).", "r²SCAN+rVV10, PBEsol, LDA, RPBE, TASK band edges of the film's bulk crystal in VASP (12 atoms): 117 s on 32 vCPUs (AMD EPYC).", "HSE06 band edges of the film's bulk crystal in VASP (12 atoms): 3,415 s on 32 vCPUs (AMD EPYC).", "r²SCAN+rVV10 Berry phases and PBEsol optical permittivity of the film's bulk crystal in VASP (12 atoms): 938 s on 32 vCPUs (AMD EPYC).", "r²SCAN+rVV10 relaxation of an electrode's bulk crystal in VASP (2 atoms): 217 s on 16 vCPUs (AMD EPYC).", "search for an interface's structure with the learned potential PET-MAD, 4 runs (78 to 82 atoms): 348 to 687 s each on 32 vCPUs (AMD EPYC).", "first relaxation of a capacitor with the learned potential PET-MAD, 15 runs (90 to 118 atoms): 13 to 27 s each on 8 vCPUs (AMD EPYC, Intel Xeon).", "r²SCAN+rVV10 relaxation of a capacitor in VASP, with steps from PET-MAD, 15 runs (90 to 118 atoms): 1,007 to 3,705 s each on 32 vCPUs (AMD EPYC, Intel Xeon).", "r²SCAN+rVV10 single point of a capacitor in VASP, with Bader charges by critic2, 3 runs (114 to 118 atoms): 701 to 1,240 s each on 32 vCPUs (AMD EPYC, Intel Xeon).", "PBEsol, LDA, RPBE single points of a capacitor in VASP, 3 runs (114 to 118 atoms): 815 to 1,213 s each on 32 vCPUs (AMD EPYC, Intel Xeon).", "PBEsol single point of a capacitor in VASP, 3 runs (114 to 118 atoms): 881 to 1,480 s each on 32 vCPUs (AMD EPYC).", "r²SCAN+rVV10 single point of a capacitor with spin in VASP, 3 runs (114 to 118 atoms): 1,820 to 3,637 s each on 32 vCPUs (AMD EPYC, Intel Xeon).", "TASK single point of a capacitor in VASP, 3 runs (114 to 118 atoms): 727 to 1,169 s each on 32 vCPUs (AMD EPYC, Intel Xeon).", "r²SCAN+rVV10 band edges and Berry phase of a crystal that repeats the film's middle in VASP, 3 runs (12 atoms): 73 to 98 s each on 32 vCPUs (AMD EPYC, Intel Xeon)."]}